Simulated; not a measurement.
{"formula": "Ce2SnI2", "space_group": "R-3m", "property": "a calculation that gave no result", "of": {"calculation": "relaxation and ground state"}, "method": {"name": "r²SCAN+rVV10", "program": "dft"}, "structure": {"cell": {"a": 4.57, "c": 34.452}, "sites": [["Ce", "6c", 0, 0, 0.3863], ["Sn", "3a", 0, 0, 0], ["I", "6c", 0, 0, 0.2225]], "relaxed_in": null, "starting_structure": "a calculated one from the Open Quantum Materials Database"}, "notes_on_the_results": {"notes": ["The electrons settled in another state when the bands were calculated."]}, "run_times": {"relaxation_and_ground_state": ["The learned potential PET-MAD, first guess at the structure, which DFT may not use (5 atoms): 11 s on 4 vCPUs (Intel Xeon).", "r²SCAN+rVV10 single point, 4 runs (5 atoms, spin-polarised): from 24 s (64 k-points) to 1.8 min (338 k-points, light settings) on 4 vCPUs (AMD EPYC), summing to 4.4 min.", "r²SCAN+rVV10 single point, 7 runs (10 atoms, spin-polarised): from 28 s (169 k-points, light settings) to 6.0 min (135 k-points) on 16 vCPUs, summing to 19 min.", "r²SCAN+rVV10 relaxation, 5 runs (spin-polarised): from 2.0 min (5 atoms, 338 k-points, 9 steps) to 9.9 min (10 atoms, 60 k-points, 10 steps) on 16 vCPUs (AMD EPYC), summing to 20 min.", "r²SCAN+rVV10 relaxation, 3 runs (10 atoms, spin-polarised): from 5.4 min (135 k-points, 6 steps) to 10 min (288 k-points, 5 steps) on 32 vCPUs, summing to 23 min.", "r²SCAN+rVV10 single point (5 atoms, 338 k-points, light settings): 8 s on 4 vCPUs (AMD EPYC).", "r²SCAN+rVV10 single point with band energies, 5 runs (5 atoms, 578 k-points, bands at 96 k-points, spin-polarised): 52 s to 3.0 min each on 16 vCPUs (AMD EPYC), summing to 7.5 min.", "Together these used 25 vCPU-hours."]}}